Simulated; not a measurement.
{"formula": "VI2Br", "space_group": "Amm2", "property": "magnetic ground state among collinear orders", "method": {"name": "r²SCAN+U+rVV10 (U = 1 eV on V)", "program": "dft", "known_error": "On oxides and halides with a U in our tests, it told rightly whether a magnet has a net moment or is an antiferromagnet in 158 of 184, missed measured ordered moments by 0.3 μB on average, and gave an order to 10 of 11 that really have none. Its competing phases and elements may have used any of our builds. Put on one zero, their energies agreed within 0.13 meV per atom in nine of ten, but about one magnetic run in fifty ended in another state."}, "notes": ["The moments are spins alone, and a site's is that within a sphere whose radius is about 0.4 of its atom's shortest bond.", "The values with spin–orbit coupling rest on a further run, with no atom moved and the spins started along c. All the others leave it out.", "In our tests on five chlorides and bromides, the gap in r²SCAN with a U was up to 1.5 eV too narrow.", "With spin–orbit coupling a gap in r²SCAN+U+rVV10 is usually too narrow, so it needn't be nearer the real one than the gap without."], "caution": "Some of these results are doubtful; see the notes after them.", "structure": {"cell": {"a": 6.48, "b": 11.967, "c": 6.991}, "sites": [["V", "4c", 0.2558, 0, 0], ["I", "2a", 0, 0, 0.32], ["I", "2b", 0.5, 0, 0.6737], ["I", "4d", 0, 0.1615, 0.8523], ["Br", "4e", 0.5, 0.1462, 0.139]], "relaxed_in": "r²SCAN+U+rVV10 (U = 1 eV on V)", "starting_structure": "a calculated one from the Open Quantum Materials Database"}, "values": {"magnetic_order": "antiferromagnetic", "kind_of_order_is_decided_in_this_method": true, "net_moment_μB_per_formula_unit": 0.0, "site_moments_μB": {"V": [1.85, -1.85]}, "with_spin_orbit": {"sizes_of_spin_moments_μB": {"V": 1.86}}, "without_it_on_the_same_k_points": {"sizes_of_spin_moments_μB": {"V": 1.85}}, "list_of_orders": [{"order": "the ground state's order (spins opposed in all of the V–V pairs at 3.16 Å and half at 6.93 Å)", "energy_meV_per_magnetic_atom": -9.8}, {"order": "spins opposed in all of the V–V pairs at 3.16 Å and 1/4 at 6.93 Å", "energy_meV_per_magnetic_atom": -0.8}, {"order": "spins opposed in all of the V–V pairs at 3.16 Å and none at 6.93 Å", "energy_meV_per_magnetic_atom": -0.6}, {"order": "spins opposed in all of the V–V pairs at 3.16 Å and all at 6.93 Å", "energy_meV_per_magnetic_atom": -0.6}, {"order": "parallel spins", "energy_meV_per_magnetic_atom": 0}]}, "ground_state": {"method": "r²SCAN+U+rVV10", "program": "dft", "energy_above_hull_meV_per_atom": 46}, "notes_on_the_results": {"notes": ["By their coarse meshes of k-points, the list's energies can be several meV off.", "Spins are opposed in all of the V–V pairs at 3.17 Å and in all at 3.31 Å.", "This is the lowest state found from 14 collinear starts. The list's distances and energies, per V, are from rougher runs with fewer k-points, on the structure relaxed from parallel spins. With the two compared states relaxed and with the full k-points, this state lies 3.3 meV per V below parallel spins. The list leaves out further states, from −0.6 up.", "The electrons with a U may settle in several states, and this is the lowest that a search found in this cell. A run that starts from free atoms' orbitals, with high parallel spins, ends instead in another insulating state. That lies 5 meV per atom above the lowest state that a search of the orbitals finds, with both on a starting guess that a learned potential had relaxed and DFT hadn't."]}}